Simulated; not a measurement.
{"formula": "FePd3Pt4", "space_group": "I4/mmm", "property": "magnetic ground state among collinear orders", "method": {"name": "r²SCAN", "program": "dft", "known_error": "On metals of V to Ni other than oxides and halides in our tests, it told rightly whether a magnet has a net moment or is an antiferromagnet in 82 of 96, made strong magnets' net moments 14% too large on average, and gave moments to 13 of 22 that have no magnetic order. Its competing phases and elements may have used any of our builds. Put on one zero, their energies agreed within 0.13 meV per atom in nine of ten, but about one magnetic run in fifty ended in another state."}, "notes": ["The moments are spins alone, and a site's is that within a sphere whose radius is about 0.4 of its atom's shortest bond.", "A label such as Pd1 counts that element's sites, in the structure's order.", "The values with spin–orbit coupling rest on a further run, with no atom moved and the spins started along c. All the others leave it out.", "Moments that are too large can reverse the polarisation's sign, as they do in iron.", "r²SCAN puts the magnetic metals Cr, Fe and Co too low in energy beside many of their compounds, so one that has been made can seem unstable, most of all where that element is among its competing phases.", "In our tests r²SCAN made most magnetic metals' net moments too large, a few by over half. A weak moment can be several times too large, and even a large one may not be real."], "caution": "Some of these results are doubtful; see the notes after them.", "values": {"magnetic_order": "ferromagnetic", "kind_of_order_is_decided_in_this_method": true, "net_moment_μB_per_formula_unit": 6.22, "magnetisation_T": 0.61, "site_moments_μB": {"Fe": 3.57, "Pd1": 0.47, "Pd2": 0.35, "Pt": 0.42}, "spin_polarisation_at_fermi_level_percent": -33, "with_spin_orbit": {"sizes_of_spin_moments_μB": {"Fe": 3.55, "Pd": {"from": 0.28, "to": 0.42}, "Pt": 0.37}, "net_spin_moment_μB_per_formula_unit": 5.81}, "without_it_on_the_same_k_points": {"sizes_of_spin_moments_μB": {"Fe": 3.57, "Pd": {"from": 0.31, "to": 0.47}, "Pt": 0.4}, "net_spin_moment_μB_per_formula_unit": 6.05}, "list_of_orders": [{"order": "parallel spins", "energy_meV_per_magnetic_atom": 0}, {"order": "spins opposed in none of the Fe–Fe pairs at 3.90 Å and half at 8.29 Å", "energy_meV_per_magnetic_atom": 21}, {"order": "spins opposed in none of the Fe–Fe pairs at 3.90 Å and all at 8.29 Å", "energy_meV_per_magnetic_atom": 31}, {"order": "spins opposed in half of the Fe–Fe pairs at 3.90 Å and half at 8.29 Å", "energy_meV_per_magnetic_atom": 89}, {"order": "spins opposed in all of the Fe–Fe pairs at 3.90 Å and half at 8.29 Å", "energy_meV_per_magnetic_atom": 143}]}, "structure": {"cell": {"a": 3.897, "c": 15.632}, "sites": [["Fe", "2a", 0, 0, 0], ["Pd", "2b", 0, 0, 0.5], ["Pd", "4e", 0, 0, 0.2521], ["Pt", "8g", 0, 0.5, 0.1205]], "relaxed_in": "r²SCAN", "starting_structure": "a calculated one from the Alexandria database"}, "ground_state": {"method": "r²SCAN", "program": "dft", "energy_above_hull_meV_per_atom": 2}, "notes_on_the_results": {"notes": ["By their coarse meshes of k-points, the list's energies can be several meV off.", "The polarisation is averaged over about 0.1 eV, and is negative since it favours the minority spin.", "This is the lowest state found from seven collinear starts. The list's distances and energies, per Fe, are from rougher runs with fewer k-points, on the structure relaxed from parallel spins. With the full k-points, and relaxed only where that promised a gain, the best other state of short period (spins opposed in none of the pairs at 3.90 Å and all at 8.29 Å) lies 29 meV per Fe higher. An order that turns over less often, as with two layers up and two down, or unevenly, as with one spin in four, lies closer to parallel spins, at +16.3 meV per Fe with the full k-points, but isn't counted as the best other state. The list leaves out the state without moments, which lies at +2331."]}}